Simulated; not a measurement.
{"what": "Modifying a surface, as before an etch: added HCl, on a rearranged form of bare β-Si₃N₄(0001)", "coverage": "4 HCl molecules in the cell, which is 2.7 per nm², or 4/3 for each (1×1) cell of the unreconstructed face", "series": "The coverage changes, through 1, 2, 4, 7, 9 and 14 in the cell.", "method": "Plane-wave PAW DFT in our DFT code, with a smooth cutoff centred on 570 eV, a Γ-centred 2×2 mesh, a dipole correction, and Gaussian smearing of 0.02 eV, extrapolated to zero. Slabs and gases were relaxed in r²SCAN+rVV10. RPBE, rev-vdW-DF2 and HSE06 are single points on the r²SCAN+rVV10 structures and lattice, and of those only rev-vdW-DF2 has dispersion. The cell keeps the untreated lattice, so a modified layer can be strained. Energies have no zero-point, thermal or spin–orbit terms, and none is a barrier. Each slab's energy had a search for lower electronic states, spin-polarised ones included (a lighter one in HSE06). Each gas is the lowest of a few shapes, in each functional's own lowest spin, which needn't be the measured ground state.", "starting_surface": "H₁₈N₆₀Si₄₅, over 149.9 Å². The slab was cut from the bulk crystal, with five atomic planes. Its lowest layers are held at the bulk's places, and their cut bonds are capped with H. Its top was annealed with the learned potential PET-MAD-S 1.6, and r²SCAN+rVV10 then chose among several forms. This is the cleaved face, whose threefold Si and twofold N atoms have states in the gap. The crystal's own narrow channels run straight through the slab, to its held back. All that, and any count in its name, describes the surface as it was first made. A further search with nothing added, on learned potentials and then in DFT, found a rearranged form, which is the start here. Its energy against the first, in eV a cell, is -1.51 in r²SCAN+rVV10, -1.93 in RPBE and -1.71 in rev-vdW-DF2. Back bonds broken: 3 Si–N. New ones: 9 Si–N. Pairs of tetrahedra that share an edge, which may be unusually reactive: 9, against 0 at first. Atoms other than H, N, O, S and halogens that lie over 1.2 Å from the first places that they best match: 3 Si (up to 2.2 Å). A real surface needn't have this form.", "search": "Basin hopping with short anneals, on the learned potentials PET-MAD-XS and PET-MAD-S (1.6), which have no spin, tried 6,877 structures, with the added atoms on the surface, in its bonds and beneath it. From the lowest, 200 more were tried on another learned potential. The lowest from a search that began on the surface as it was first made was a start and a candidate too. The lowest structures at a neighbouring coverage (after a further search) and with other added elements were also tried here, first on a learned potential. The surface's own atoms could move, but none was added or lost. A structure didn't count if a molecule had come off (but for a hydride that hydrogen bonds hold), if two like added atoms had bonded, if one lay among the held atoms, or if it stood over 6 Å above the starting top. DFT calculated 22 of them and relaxed 4, with PET-MAD-S choosing the optimiser's steps. The lowest in this cell needn't be the real surface's form, nor one that it can reach.", "known_errors": "This surface's values haven't been checked against measurements. On elemental metals, r²SCAN+rVV10 overbound 14 measured adatoms by a mean 12% of their bonds (0.41 eV), and RPBE erred by 5%. Against nine measured enthalpies of reactions among main-group gases, the bare electronic energies were off by a mean 2% (0.16 eV) in r²SCAN+rVV10, 8% in RPBE, 5% in rev-vdW-DF2 and 2% in HSE06. Against four of tungsten's fluorides, which also lack spin–orbit coupling, r²SCAN+rVV10 overbound by a mean 7% (0.9 eV). Removal energies haven't been checked against measurements, and aren't etch rates. They can jump by several eV between coverages, with how well the hole heals. Of about 1,600 whose remaining atoms another calculation also reached, a fifth were over 10% lower with the rest in its lowest known form. RPBE's removal energies can be far below the others'. In one test each on Si, TiN and HfO₂, relaxing the slabs in RPBE at its own volume raised them by 1, 5 and 19% (up to 0.65 eV), which closed under a fifth of that difference. A second search, twice as hard and from another seed, ended over 0.05 eV a cell above or below the first in 3 of 78 plain overlayers, and in 33 of 76 rebuilt layers. Those 33 differed by a median 3% of the mean reaction energy (0.04 eV), and four by over 10%. On the same structures and one k-point, VASP differed from our DFT code by a mean 0.7% in both 173 reaction energies (0.01 eV) and 100 removal energies (0.03 eV). Lower structures can still have been missed. A rebuilt layer's shift of levels depends on the structure that its search ended in, which all the methods share. In 76 such layers a second search moved it by a mean 22% (0.24 eV) in r²SCAN+rVV10, and by up to 2 eV, with a change of sign. It moved 78 plain overlayers' shifts by a mean 4%, and seven of those by 0.05 to 0.5 eV.", "lowest_structure_in_r²SCAN+rVV10": "Back bonds broken in the cell: 2. Added atoms that lie beneath a neighbour, other than H on N, O or a halogen: 0. Atoms other than H, N, O, S and halogens that lie over 1.2 Å from the starting places that they best match: 1 Si (up to 1.5 Å). Still whole: 0 of the 4 HCl. New bonds among the surface's own atoms: 1 Si–N.", "reaction_energies_eV (negative is downhill)": [{"reaction": "HCl(g) → HCl(surface, split or whole)", "mean_from_the_starting_surface": {"r²SCAN+rVV10": -3.56, "RPBE": -2.83, "rev-vdW-DF2": -3.26, "HSE06": -3.38}, "methods_on_its_sign": "they agree", "mean_from_2_to_4_in_the_cell": {"r²SCAN+rVV10": -3.36, "RPBE": -2.63, "rev-vdW-DF2": -3.02, "HSE06": -3.19}}], "taking_off_an_atom": {"about": "The energy to take one atom of the surface into the gas, alone or with ligands from within 5 Å. PET-MAD-S ranked up to 12 unlike atoms that have enough within that reach, mostly with only their own and the nearest others, and DFT relaxed what the easiest of those left behind. That had no further search, so each value is an upper bound on its reaction's energy in this cell. A lone atom was taken from a modified site. Bonds and moves are net changes, since a like atom can drop into the hole. Only these products were tried.", "from_this_surface": [{"leaves_as": "NH₃(g)", "its_unpaired_electrons_in_r²SCAN+rVV10": 0, "energy_eV": {"r²SCAN+rVV10": 10.06, "RPBE": 8.78, "rev-vdW-DF2": 9.27, "HSE06": 10.01}, "methods_on_the_sign": "they agree", "bonds_cut": {"Si–N": 3, "N–H": 3}, "net_bonds_gained_by_the_rest": {"Si–Si": 1, "Cl–N": 1}, "its_ligands": "It had none of its 3 ligands, and took 3 from other atoms.", "atoms_tried": 2, "largest_move_of_the_rest_Å": 2.45}]}, "the_modified_layer": {"about": "All in r²SCAN+rVV10, as means over each group. For the surface's own atoms, two numbers are the values before and after the modification. Bonds are judged by distance. A back bond joins two of the starting surface's atoms, other than H and terminal groups, and counts as broken once it's 25% longer or another atom has gone into it. ICOHP (more negative for a stronger covalent bond, and not a bond energy) and the bond order ICOBI come from our DFT code's own, still provisional projection, and compare only between bonds of the same elements. Bader's charges are left out where their basins are in doubt. Löwdin's depend on the projection, and show only trends.", "added_atoms": [{"atoms": "4 Cl, bonded to 1 Si", "height_over_those_Å": 1.69, "Bader_charge_e": -0.79, "Löwdin_charge_e": -0.23, "Cl–Si": {"length_Å": 2.053, "ICOHP_eV": -7.64, "ICOBI": 0.87}}, {"atoms": "4 H, bonded to 1 N", "height_over_those_Å": 0.63, "Bader_charge_e": 0.42, "Löwdin_charge_e": 0.34, "H–N": {"length_Å": 1.011, "ICOHP_eV": -8.77, "ICOBI": 0.84}}], "lowest_and_highest_added_atom_over_the_starting_top_Å": [0.8, 1.43], "mean_distance_to_the_nearest_like_added_atom_Å": {"H": 4.2, "Cl": 4.18}, "the_surface's_atoms": [{"atoms": "2 N, bonded to 1 H of the added atoms", "rise_Å": 0.02, "Bader_charge_e": [-2.25, -1.98], "change_of_Löwdin_charge_e": 0.03, "back_bonds_an_atom": {"before": 2.0, "kept": 2.0}, "kept_back_bonds": {"to": "Si", "length_Å": [1.652, 1.749], "ICOHP_eV": [-10.5, -8.28], "ICOBI": [1.222, 0.867]}}, {"atoms": "1 N, bonded to 2 H of the added atoms", "rise_Å": 0.71, "Bader_charge_e": [-2.25, -1.64], "change_of_Löwdin_charge_e": 0.07, "back_bonds_an_atom": {"before": 2.0, "kept": 1.0, "broken": 1.0}, "kept_back_bonds": {"to": "Si", "length_Å": [1.681, 1.666], "ICOHP_eV": [-9.82, -9.26], "ICOBI": [1.058, 0.959]}}, {"atoms": "4 Si, bonded to 1 Cl of the added atoms", "rise_Å": 0.27, "Bader_charge_e": [3.06, 3.15], "change_of_Löwdin_charge_e": -0.07, "back_bonds_an_atom": {"before": 3.2, "kept": 2.8, "broken": 0.5, "new": {"N": 0.2}}, "kept_back_bonds": {"to": "N", "length_Å": [1.725, 1.746], "ICOHP_eV": [-8.61, -7.86], "ICOBI": [0.936, 0.806]}}], "broken_back_bonds_in_the_cell": 2}, "levels_eV": {"about": "The edges are the highest filled and lowest empty levels on the mesh, from the vacuum over the top face. The whole slab's are often states of its untreated back, so the upper half's take only levels with a third or more of their weight above about the starting slab's middle, and can jump by 1 eV or more as a level crosses that share. They are a thin slab's, which may be surface states, and aren't the bulk's ionisation energy or electron affinity.", "edges": {"r²SCAN+rVV10": {"before": {"whole_slab": [-6.38, -3.11], "upper_half": [-6.38, -3.11]}, "after": {"whole_slab": [-6.08, -1.98], "upper_half": [-6.08, -1.98]}}, "HSE06": {"before": {"whole_slab": [-6.97, -2.82], "upper_half": [-6.97, -2.82]}, "after": {"whole_slab": [-6.69, -1.74], "upper_half": [-6.69, -1.74]}}}, "rise_of_the_vacuum_level_over_the_held_atoms'_potential": {"r²SCAN+rVV10": -0.44, "RPBE": -0.41, "rev-vdW-DF2": -0.45, "HSE06": -0.42}}, "other_structures": {"others_that_r²SCAN+rVV10_relaxed_to_within_0.01_to_0.2_eV_a_cell": 1, "some_with_other_sites_or_bonds (which needn't be the next lowest)": [{"r²SCAN+rVV10_energy_above_this_one_eV_a_cell": 1.0, "added_atoms": "4 Cl bonded to 1 Si; 4 H bonded to 1 N. Broken bonds of the surface's own: 0."}]}, "structure": {"about": "Relaxed in r²SCAN+rVV10, in Cartesian Å, and without its 60 deepest atoms.", "cell": [[13.158, 0.0, 0.0], [-6.579, 11.395, 0.0], [0.0, 0.0, 27.0]], "added": ["H 3.74 3.49 10.92", "Cl 1.87 9.28 10.86", "Cl 0.40 4.83 10.70", "Cl 6.86 8.48 10.70", "Cl 6.79 0.95 10.67", "H 2.82 4.80 10.43", "H 2.75 11.33 10.32", "H -3.80 7.50 10.29"], "others": ["N 3.57 4.17 10.20", "N 9.49 0.54 9.52", "N -3.62 8.12 9.51", "Si -5.12 8.97 9.09", "Si 8.01 1.39 9.08", "Si 1.08 8.76 9.03", "N -0.64 1.70 9.00", "Si 0.34 5.95 9.00", "N 6.07 5.52 8.99", "N -0.57 9.23 8.96", "Si 4.67 4.40 8.96", "N -4.80 10.66 8.96", "N 8.38 3.05 8.94", "N 1.59 7.07 8.92", "N -1.33 6.52 8.88", "Si -2.01 8.09 8.86", "Si 11.06 0.60 8.85", "N 5.53 10.65 8.70", "N 5.66 3.06 8.63", "Si 0.46 0.39 8.59", "Si 7.11 4.20 8.55", "N 4.41 7.76 7.82", "N 4.45 0.16 7.78", "N -2.22 3.89 7.72", "Si 5.32 9.29 7.65", "N 6.99 8.72 7.63", "Si 5.37 1.69 7.61", "N 7.02 1.08 7.60", "N 1.98 9.09 7.58", "Si 5.38 6.32 7.58", "Si -3.87 11.23 7.58", "Si 2.67 7.47 7.57", "Si -1.18 10.08 7.53", "Si -1.21 2.50 7.53", "Si 9.26 3.57 7.53", "N 0.19 5.07 7.52", "Si -1.51 5.43 7.52", "N 1.65 1.20 7.51", "N 8.29 4.99 7.48", "N 4.13 5.08 7.46", "N -2.35 8.82 7.35", "N 10.73 1.28 7.32", "N 4.70 2.44 6.15", "N 4.73 10.03 6.15", "N 2.20 3.75 6.13", "N 2.16 6.62 6.12", "Si 1.46 2.19 6.12", "Si 1.18 5.15 6.12", "Si 3.89 4.02 6.12", "N 6.32 6.24 6.11", "Si 8.03 5.97 6.11", "Si 1.51 9.82 6.10", "N -0.24 2.47 6.10", "N -4.35 10.35 6.10", "N -0.21 10.02 6.10", "Si 7.79 8.93 6.10", "N -1.99 6.24 6.09", "N 8.77 7.52 6.08", "Si 7.81 1.31 6.07", "N 8.76 2.75 6.07", "Si 10.50 0.19 6.05", "Si -2.72 7.82 6.04", "N 2.24 11.34 6.00"]}, "run_times": ["r²SCAN+rVV10 relaxation of the starting surface in our DFT code, with other functionals' single points, 2 runs (123 atoms): 472 to 1,099 s each on 16 vCPUs (AMD EPYC, Intel Xeon).", "r²SCAN+rVV10 relaxations of a gas in our DFT code, with other functionals' single points, 2 runs (2 to 4 atoms): 56 to 291 s each on 8 vCPUs (AMD EPYC).", "relaxations with the treatment undone, on the learned potential PET-MAD-S (1.6): 40 s on 16 vCPUs (Intel Xeon 6975P-C).", "HSE06 single points in our DFT code, from r²SCAN+rVV10's states, 2 runs (123 to 131 atoms): 32 to 57 s each on one H100.", "basin hopping on the learned potentials PET-MAD-XS and PET-MAD-S (1.6), 4 runs (131 atoms): 1,791 to 2,664 s each on 16 vCPUs (AMD EPYC, Intel Xeon).", "random changes to structures, with no calculation: 9 s on 4 vCPUs (AMD EPYC).", "relaxations with a learned potential, and not DFT, 3 runs (131 atoms): 1 to 20 s each on one shared H100.", "r²SCAN+rVV10 relaxations of a coverage's candidates in our DFT code, with other functionals' single points (131 atoms): 1,902 s on 16 vCPUs (AMD EPYC).", "r²SCAN+rVV10 relaxations of the surfaces that products leave behind, in our DFT code, with other functionals' single points (127 atoms): 1,152 s on 16 vCPUs (Intel Xeon)."]}